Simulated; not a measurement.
{"formula": "C10H6Cl6CuN2", "space_group": "C2/c", "property": "refractive index and optical absorption", "method": {"name": "r²SCAN+rVV10 by independent particles, moved to HSE06's gap, without excitons, local fields, phonons or spin–orbit coupling", "program": "dft", "known_error": "We have no test on magnets, and in our tests on 54 other crystals with direct gaps over 1.2 eV, it missed the refractive index measured below the gap by 3% on average."}, "notes": ["The onsets share the error of HSE06's gap. In our tests on 44 magnetic insulators of 3d metals, HSE06 missed the measured gap, mostly an edge of absorption, by 0.7 eV on average, and was usually too wide.", "The remaining notes are on the crystal's structure and ground state.", "r²SCAN binds monovalent Cu in halides too weakly against divalent Cu and the metal, by 0.3 to 0.5 eV for each Cu atom in our tests against measurement. So it makes the real CuCl, CuBr and CuI unstable, and halides with less Cu too stable.", "Without a U, the gap in r²SCAN+rVV10 of a compound with moments on an open d shell can be several times too narrow.", "r²SCAN+rVV10 can choose the wrong magnetic order, or give one to a crystal that really has none."], "caution": "Some of these results are doubtful; see the notes after them.", "values": {"refractive_index_at_long_wavelengths": 1.78, "electronic_permittivity": 3.15, "refractive_index_at_589_nm": 1.82, "refractive_index_at_589_nm_by_polarisation": {"at 12° from a": 1.72, "along b": 1.83, "at 15° from c": 1.89}, "birefringence_at_long_wavelengths": 0.164, "birefringence_at_589_nm": 0.166, "abbe_number": 24, "onset_of_direct_absorption_at_1_per_μm_eV": 3.23, "onset_above_band_gap_eV": 0.03, "onset_of_direct_absorption_at_10_per_μm_eV": 4.48, "direct_absorption_at_589_nm_per_μm": 0, "efficiency_of_an_ideal_solar_cell_0.5_μm_thick_by_direct_absorption_percent": 1.6}, "structure": {"cell": {"a": 7.9, "b": 12.452, "c": 14.493, "beta": 92.27}, "sites": [["Cu", "4e", 0, 0.2015, 0.25], ["C", "8f", 0.0008, 0.2504, 0.5755], ["C", "8f", 0.0562, 0.3144, 0.0774], ["C", "8f", 0.0662, 0.3289, 0.9829], ["C", "8f", 0.0778, 0.162, 0.5367], ["C", "8f", 0.0855, 0.1536, 0.4418], ["N", "8f", 0.0173, 0.2289, 0.3856], ["H", "8f", 0.0067, 0.2588, 0.8505], ["H", "8f", 0.1269, 0.3993, 0.9555], ["H", "8f", 0.1465, 0.0868, 0.4088], ["Cl", "8f", 0.1389, 0.4096, 0.1522], ["Cl", "8f", 0.1621, 0.0619, 0.6068], ["Cl", "8f", 0.235, 0.3591, 0.7572]], "relaxed_in": "r²SCAN+rVV10", "starting_structure": "a measured one from the Crystallography Open Database"}, "ground_state": {"method": "r²SCAN+rVV10", "program": "dft", "energy_above_hull_meV_per_atom": 234, "magnetic_order": "antiferromagnetic"}, "notes_on_the_results": {"notes": ["Every transition is moved up by 1.81 eV, which makes the least direct gap 3.23 eV, as in HSE06. The band gap in HSE06 is 3.21 eV, and without phonons nothing is absorbed between the two.", "The transition across r²SCAN+rVV10's least direct gap is weak: its Kane energy 2|p|²/m is 0.04 eV, as a mean over polarisations. Several states lie at each end, and the Kane energy is summed over those at one end. The first transition at that point whose mean Kane energy is 1 eV or more lies 2.48 eV higher.", "Some polarisation reaches 1 per μm at 3.23 eV, and at 3.76 eV all of them do, a spread of 0.52 eV. The first polarisation lies along a and the last at 14° from b, 79° apart. In between, the strongest absorption falls back to 0.02 per μm, at 3.64 eV.", "Up to 10 eV, the mean ε₂, smoothed by 0.1 eV, has 7 peaks, of which the lowest in energy and the most prominent are 0.37 at 3.9 eV, 0.91 at 4.5 eV, 5.6 at 6.5 eV and 2.0 at 9.1 eV.", "The shift exceeds the gap that it corrects, so the strength of the absorption near the edge is uncertain. Where that absorption is strong, the index is uncertain too, even at long wavelengths. In a magnet one shift for all transitions is crude, and those within an ion's own shell, which colour many such crystals, are missing. Local fields, which are strong in a molecule or a molecular ion, would lower the index most along its bonds, and can halve the birefringence.", "The remaining notes are on the crystal's structure and ground state.", "Its volume ends 5% smaller than in the measured structure from which it began. The calculation leaves out thermal and zero-point expansion."]}, "run_times": {"this_property": ["HSE06 single point with band energies (100 atoms, 4 k-points, bands at 2 k-points, spin-polarised): 61 s on 32 vCPUs (AMD EPYC).", "r²SCAN+rVV10 single point with independent-particle optics (100 atoms, 40 k-points, 534 bands, k·p interpolation between the k-points, spin-polarised): 14 min on 16 vCPUs (Intel Xeon).", "r²SCAN+rVV10 single point with independent-particle optics (100 atoms, 40 k-points, 1 k-point for the optics, 127 empty bands, spin-polarised): 7.2 min on 16 vCPUs (AMD EPYC).", "Together these used 6.1 vCPU-hours."]}}